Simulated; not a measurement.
{"step": "cymene* → cyclo[C(C(CH3)2)CHCHC(CH3)CHCH]* + H*", "abbreviations": {"cymene": "p-cymene, C10H14"}, "face": "Ru(0001)", "about": "Part of a network of reactions for the thermal atomic layer deposition of Ru on itself. The slab was cut from the crystal at rev-vdW-DF2's lattice (a = 2.711, c = 4.276 Å), and is 6.4 Å thick, with its lowest 50% of atoms held. In rev-vdW-DF2's tests of this slab with Cl, CO and an adatom, a finer k-mesh than the energies' moved an energy of adsorption by up to 0.01 eV (0.5%), a wider cell (where the site was the same) by 0.01 eV (0.6%), and more held layers by 0.07 eV (3.3%), where the percentages are of those energies' mean size.", "method": "Plane-wave PAW DFT in our DFT code. rev-vdW-DF2 made the structures and vibrations, from starts that learned potentials proposed, and r²SCAN+rVV10, optB88-vdW and RPBE are single points on those structures. optB88-vdW is close kin to rev-vdW-DF2, so their agreement shows little, and RPBE has no dispersion, so it binds large fragments too weakly. A star marks what is adsorbed. Each fragment is alone in its cell on a clean face, where a film that grows is crowded and rough. Energies are electronic, with no zero-point energy unless they say so. The slab is Ru100, with its lowest 50 atoms held, in a cell of 1.59 nm² by 25 Å, with a dipole correction. Its k-mesh is 2×2 shifted for structures and 3×3 shifted for energies, which are extrapolated from a Gaussian smearing of 0.2 eV. Each energy had a search for lower electronic states. rev-vdW-DF2's also tested for a magnet, and the other methods have spin only where it found one. Wavenumbers are with the slab held still, so by the reduced mass the stretch of a bond to one of its atoms is too low, by up to about half where that atom is much the lighter. Reactants and products are each at their lowest found, and apart, from runs that aren't among those timed here. Free molecules and solids were relaxed in rev-vdW-DF2 too, in cells and meshes of their own, and each method has one cutoff for them and the slab. Atoms count as bonded within 1.22 times the sum of their covalent radii plus 0.1 Å, and hollows of different stacking aren't told apart.", "search": "The learned potential PET-MAD began 18 scans and 40 guesses with the bonds half made, and refined the lowest, which it also tried at 24 other places. Another learned potential climbed from 32 copies of the lowest tops. DFT tried 1 of the lowest paths, and a lower one may exist. Moves between sites and conformers are taken to be faster than the step. One calculator jumped between all these structures, which is the likely cause of any warning on its trajectory's energy.", "known_errors": ["Against 15 barriers of small molecules on Ru, Rh, Ir and NiAl, derived from measurements (three are those of functionals that match molecular beams, one of them RPBE), the mean absolute error was 0.41 eV (46% of the mean size) in rev-vdW-DF2, 0.50 (55%) in r²SCAN+rVV10, 0.35 (39%) in optB88-vdW and 0.16 (18%) in RPBE. On average rev-vdW-DF2 put the 7 from the gas 0.56 eV (77%) too low, the 5 splittings on the surface 0.29 eV (31%) too low and the 3 recombinations 0.28 eV (22%) too high. In rev-vdW-DF2, 29 differences between them of over 0.2 eV (0.87 on average) were 58% off, and 86% had the right sign. So rev-vdW-DF2 missed our pass mark (0.2 eV and 25%, with differences under 50% off and 85% right in sign). RPBE met it. Trends between faces are barely tested. No measured case had a halogen, a precursor or a large ligand, or was on Mo or a silicide.", "A random 162 steps were searched again on PET-MAD alone, about three times as hard and from another seed. In rev-vdW-DF2 its top was over 0.1 eV lower (about 14% of a typical barrier) in 24, and that much higher in 11. Only 10 of the lower ones were converged saddles that lead to the products, and those were at most 0.5 eV lower.", "As a test of the program alone, VASP made r²SCAN+rVV10 single points on the same structures for 1099 steps of smaller fragments without spin. Its barriers differed from our DFT code's by a mean 0.004 eV (0.6% of their mean size), and by at most 0.03."], "outcome": "The top is a saddle that was converged on DFT's forces, with a negative curvature along its mode. DFT relaxations from its two sides gave the structures before and after it. Those could stop at 0.05 eV/Å, so either may be a shelf and no true minimum.", "top_above_the_reactants_eV": {"rev-vdW-DF2": 0.11, "r²SCAN+rVV10": 0.11, "optB88-vdW": 0.17, "RPBE": 0.24, "range": "0.13 eV, 83% of their mean size (0.06 eV without RPBE)"}, "top_above_the_free_molecule_eV": {"rev-vdW-DF2": -2.64, "r²SCAN+rVV10": -3.14, "optB88-vdW": -2.35, "RPBE": 0.12, "range": "3.26 eV, 158% of their mean size (0.79 eV without RPBE)", "signs": "differ, but only by RPBE's"}, "reaction_energy_eV": {"rev-vdW-DF2": -0.65, "r²SCAN+rVV10": -0.73, "optB88-vdW": -0.58, "RPBE": -0.39, "range": "0.34 eV, 58% of their mean size (0.15 eV without RPBE)", "signs": "agree"}, "rates": {"about": "By transition-state theory, at kT/h over the highest in free energy of the top and the two sides, with no tunnelling, diffusion or count of equivalent paths. Where two fragments meet, a constant is per site, and is to be multiplied by both coverages. The adsorbate's atoms vibrate harmonically on a rigid slab, with imaginary modes and those under 50 cm⁻¹ raised to that, which understates the entropy of what is loosely bound.", "°C": [200, 300, 400], "forward": {"rev-vdW-DF2_zero_point_change_to_the_top_eV": -0.11, "rev-vdW-DF2_prefactor_over_the_top_at_300_°C_per_s": "3.3e+12", "log10_rate_constant_per_s": {"rev-vdW-DF2": [12.5, 12.5, 12.6], "r²SCAN+rVV10": [12.5, 12.6, 12.6], "optB88-vdW": [11.8, 12.0, 12.1], "RPBE": [11.1, 11.4, 11.7], "range": [1.4, 1.2, 0.9], "range_without_RPBE": [0.7, 0.6, 0.5]}}, "backward": {"rev-vdW-DF2_zero_point_change_to_the_top_eV": 0.02, "rev-vdW-DF2_prefactor_over_the_top_at_300_°C_per_s": "1.3e+13", "log10_rate_constant_per_s": {"rev-vdW-DF2": [4.8, 6.3, 7.4], "r²SCAN+rVV10": [4.0, 5.6, 6.8], "optB88-vdW": [4.9, 6.4, 7.4], "RPBE": [6.2, 7.5, 8.3], "range": [2.2, 1.9, 1.5], "range_without_RPBE": [0.9, 0.8, 0.6]}}, "from_the_gas": {"about": "Of an ideal gas that is trapped at every collision, and then either leaves or takes this step, on 15 sites a nm².", "collisions_per_site_and_s_at_10_Pa": [7000.0, 6300.0, 5800.0], "log10_chance_per_collision": {"rev-vdW-DF2": [0.0, 0.0, 0.0], "r²SCAN+rVV10": [0.0, 0.0, 0.0], "optB88-vdW": [0.0, 0.0, 0.0], "RPBE": [-6.7, -6.7, -6.7], "range": [6.7, 6.7, 6.7], "range_without_RPBE": [0.0, 0.0, 0.0]}}}, "in_rev-vdW-DF2": {"apart": {"cymene*": "C to 1 Ru (×5); H to 1 Ru", "cyclo[C(C(CH3)2)CHCHC(CH3)CHCH]*": "C to 1 Ru (×6)", "H*": "H to 3 Ru"}, "along_the_path": {"before": {"eV_against_the_top_on_the_structures_mesh": -0.11, "parting_C11–H12_Å": 1.17, "bonded": "C to 1 Ru (×5); H to 1 Ru"}, "top": {"eV_against_the_top_on_the_structures_mesh": 0.0, "parting_C11–H12_Å": 1.45, "bonded": "C to 1 Ru (×6); H to 1 Ru"}, "after": {"eV_against_the_top_on_the_structures_mesh": -0.57, "parting_C11–H12_Å": 2.39, "bonded": "C to 1 Ru (×6); H to 3 Ru"}}, "at_the_top": {"bonds_to_the_slab_Å": {"C5–Ru(s)": [2.16], "C6–Ru(s)": [2.5], "C8–Ru(s)": [2.15], "C11–Ru(s)": [2.39], "H12–Ru(s)": [1.69], "C21–Ru(s)": [2.15], "C23–Ru(s)": [2.5]}, "own_bonds_Å": {"C1–C5": 1.51, "C5–C6": 1.45, "C6–C8": 1.44, "C8–C10": 1.46, "C10–C11": 1.49, "C11–C13": 1.53, "C11–C17": 1.53, "C10–C21": 1.46, "C5–C23": 1.45, "C21–C23": 1.44}, "bader_charge_e": -0.4, "bader_charges_e": {"C1": 0.03, "C5": -0.07, "C6": -0.12, "C8": -0.12, "C10": -0.07, "C11": -0.06, "C13": 0.02, "C17": 0.02, "C21": -0.12, "C23": -0.12}, "work_function_eV": {"clean": 5.29, "with_it": 4.28}, "d_band_centre_of_the_bonded_atoms_when_clean_eV": -1.46, "largest_move_of_a_slab_atom_Å": 0.12, "wavenumbers_cm-1": "746i 60 76 81 126 183 206 223 243 246 262 268 295 331 346 375 428 443 492 498 544 567 614 645 665 743 765 781 851 861 862 924 934 955 992 1002 1038 1050 1062 1122 1136 1142 1232 1234 1277 1316 1346 1351 1364 1366 1385 1404 1413 1422 1423 1429 1433 1444 1805 2885 2904 2906 2947 2959 2961 2964 2966 2967 2998 3002 3084 3085", "structure_Å": "C1 0.00 0.00 2.98; H2 0.89 0.61 2.75; H3 -0.89 0.61 2.75; H4 0.00 -0.22 4.06; C5 0.00 -1.29 2.18; C6 -1.22 -2.06 2.09; H7 -2.15 -1.54 2.38; C8 -1.25 -3.50 2.15; H9 -2.14 -3.95 2.57; C10 0.00 -4.26 2.16; C11 0.00 -5.71 2.51; H12 -0.01 -6.76 1.51; C13 1.25 -6.21 3.22; H14 1.20 -7.30 3.35; H15 1.34 -5.74 4.21; H16 2.18 -6.01 2.65; C17 -1.26 -6.21 3.21; H18 -1.35 -5.73 4.21; H19 -2.18 -6.00 2.64; H20 -1.21 -7.30 3.35; C21 1.24 -3.50 2.15; H22 2.14 -3.95 2.57; C23 1.22 -2.06 2.09; H24 2.15 -1.54 2.38; Ru(s) 0.00 -1.06 0.04; Ru(s) -1.41 -3.44 0.01; Ru(s) 0.00 -5.79 0.12; Ru(s) 1.41 -3.44 0.01"}}, "notes": ["Whatever has over nine atoms other than H is in a wider cell than the rest. Each energy is taken against its own cell's clean slab.", "No barrier was sought between the gas and its adsorbed state."], "run_times": ["a search for a fragment's poses with the learned potential PET-MAD (124 atoms): 401 s on 16 vCPUs (AMD EPYC).", "a search for a step's saddles with the learned potential PET-MAD (124 atoms): 1,783 s on 16 vCPUs (AMD EPYC).", "rev-vdW-DF2 search for a saddle and its ends in our DFT code, with the learned potential PET-MAD choosing the steps (124 atoms): 1,029 s on 16 vCPUs (AMD EPYC).", "rev-vdW-DF2 relaxation of a slab in our DFT code (100 atoms): 82 s on 16 vCPUs (AMD EPYC).", "rev-vdW-DF2 single point on a slab in our DFT code, with a search for lower electronic states, 3 runs (100 to 124 atoms): 47 to 1,214 s each on 16 vCPUs (AMD EPYC).", "r²SCAN+rVV10 single point on a slab in our DFT code, with a search for lower electronic states, 2 runs (100 to 124 atoms): 266 to 451 s each on 16 vCPUs (AMD EPYC).", "optB88-vdW single point on a slab in our DFT code, with a search for lower electronic states, 2 runs (100 to 124 atoms): 78 to 141 s each on 16 vCPUs (AMD EPYC).", "RPBE single point on a slab in our DFT code, with a search for lower electronic states, 2 runs (100 to 124 atoms): 54 to 137 s each on 16 vCPUs (AMD EPYC).", "searches for saddles and their ends with a learned potential, and not DFT (124 atoms): 17 s on one shared H100.", "rev-vdW-DF2 force constants of an adsorbate by finite differences in our DFT code, 4 runs (124 atoms): 1,550 to 1,960 s each on 16 vCPUs (AMD EPYC)."]}